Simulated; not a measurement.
{"material": "amorphous Tb₀.₇La₀.₃O₁.₅ on GaN", "family": "amorphous insulators on GaN and silicon carbide", "design": {"channel": "GaN", "host": "Tb", "guest": "La", "share": 0.3, "nitrogen": 0}, "what": "one cell of amorphous Tb₀.₇La₀.₃O₁.₅", "formula": "La12Tb28O60", "method": "Quenched from the melt with the learned potential PET-MAD, which also gave the vibrations, and relaxed with its cell in r²SCAN (our DFT code). The gap with vibrations is from one snapshot, so its difference from the gap at rest is noisy. A gap is at Γ. It passes over one filled level for every 20 anions, and up to as many empty ones that are spread over fewer than ten atoms. The optical permittivity is from r²SCAN in VASP.", "check_against_measurements": {"summary": "Barriers for holes were compared with 18 photoemission values from three groups, mostly of simple oxides on GaN. A change of insulator within one group's values was 0.63 eV off, against 1.03 eV for predicting no change, but among the metal oxides alone it was hardly better than predicting no change. Barriers for electrons failed the same check (1.6 eV off, no better than no change), and oxynitrides, the interface's own dipole and the other properties are unchecked.", "properties": {"barrier for holes": {"bar": "missed, with an error in a change of 0.63 eV, where 0.5 was allowed and predicting no change gives 1.03", "least_change_taken_as_resolved": "0.65 eV"}}, "failed": {"barrier for electrons": "an error in a change of 1.63 eV, against a bar of 0.50 and 1.60 for predicting no change"}}, "known_limit": "Against 12 measured cases on GaN and SiC, ten of this method's conduction edges were within about 0.8 eV, as often high as low. MgO's was about 3 eV too low, and that of an oxide of Al and Ti 1.5 eV too high. So a change in the barrier for electrons between insulators was no better than predicting none. Where our DFT code holds a lanthanide's 4f shell in the core, it uses pslibrary's PAW files with an added f projector. That projector was set by agreement with VASP, so a repeat in VASP isn't wholly independent.", "caveats": ["The learned potential treated Tb as Y. DFT has Tb with its 4f shell in the core, so the edges leave out any 4f levels.", "By our own rule, a cell is partly crystallised if its cations' strongest Bragg peak is over half a perfect crystal's. Glassy ones have 0.15 to 0.4 of it, and some lie between.", "The hybrid's gaps of these glasses can miss those of real films by about 2 eV either way. Silica's is 9.9 eV against a measured 8.9 (Afanas'ev and Stesmans, 2000), and MgO's barriers on GaN are 2.3 eV for holes and 0.1 for electrons, against a measured 1.2 and 2.8 (Supardan and colleagues, 2019)."], "quench_ps": 13.8, "partly_crystallised": false, "density_g_cm3": 7.275, "optical_permittivity_zz": 3.906, "gap_ev": {"r2scan": 3.718, "hse06": 4.673, "dielectric_dependent_pbe0": 5.463, "dielectric_dependent_pbe0_with_vibrations": 5.185}, "cations": {"La": {"anions_around": 6.417, "median_bond_angstrom": 2.474}, "Tb": {"anions_around": 6.143, "median_bond_angstrom": 2.293}}, "largest_force_left_ev_angstrom": 0.042, "structure_from_learned_potential": {"lattice_angstrom": [[11.699, 0.0, 0.0], [0.0, 11.699, 0.0], [0.0, 0.0, 11.699]], "sites_fractional": [["La", 0.0529, 0.7103, 0.6243], ["La", 0.5068, 0.6143, 0.2018], ["La", 0.011, 0.9364, 0.9286], ["Tb", 0.5622, 0.5709, 0.7626], ["Tb", 0.4006, 0.2682, 0.7722], ["O", 0.0077, 0.366, 0.4837], ["O", 0.3295, 0.1698, 0.3283], ["Tb", 0.7558, 0.5902, 0.9969], ["O", 0.0897, 0.8747, 0.5234], ["O", 0.6343, 0.9481, 0.7055], ["O", 0.2078, 0.5896, 0.8395], ["O", 0.7054, 0.2205, 0.0072], ["O", 0.4448, 0.5872, 0.6037], ["La", 0.5549, 0.3473, 0.0002], ["O", 0.823, 0.8219, 0.5346], ["O", 0.2667, 0.3682, 0.5341], ["O", 0.7475, 0.2097, 0.7399], ["O", 0.5085, 0.3238, 0.6135], ["Tb", 0.0108, 0.7326, 0.1556], ["O", 0.6818, 0.4504, 0.8693], ["Tb", 0.3886, 0.2213, 0.4977], ["O", 0.653, 0.4689, 0.1223], ["La", 0.1236, 0.5043, 0.404], ["O", 0.9376, 0.6027, 0.4818], ["Tb", 0.5169, 0.0948, 0.2766], ["O", 0.3799, 0.7371, 0.0765], ["Tb", 0.9158, 0.1173, 0.7124], ["Tb", 0.6994, 0.0654, 0.8705], ["O", 0.8872, 0.1292, 0.9182], ["O", 0.8591, 0.7755, 0.2844], ["O", 0.6889, 0.5732, 0.5992], ["O", 0.0867, 0.5002, 0.6549], ["O", 0.9014, 0.4589, 0.9871], ["Tb", 0.1448, 0.2202, 0.9338], ["O", 0.2206, 0.0608, 0.0675], ["Tb", 0.6993, 0.377, 0.2831], ["Tb", 0.1141, 0.3054, 0.6316], ["Tb", 0.4058, 0.087, 0.015], ["O", 0.6973, 0.0146, 0.2703], ["O", 0.1308, 0.8426, 0.265], ["Tb", 0.3729, 0.3559, 0.2546], ["O", 0.6548, 0.9409, 0.9962], ["O", 0.7569, 0.3391, 0.4746], ["O", 0.0403, 0.2177, 0.091], ["O", 0.4044, 0.5255, 0.3531], ["Tb", 0.2976, 0.4635, 0.9544], ["Tb", 0.9169, 0.2198, 0.4247], ["Tb", 0.8174, 0.3175, 0.887], ["O", 0.3323, 0.2565, 0.9571], ["O", 0.0433, 0.1417, 0.5717], ["Tb", 0.0364, 0.5002, 0.8418], ["O", 0.2206, 0.6395, 0.5326], ["O", 0.665, 0.6944, 0.8634], ["La", 0.7771, 0.7859, 0.7296], ["O", 0.5391, 0.0957, 0.4819], ["O", 0.6592, 0.5412, 0.3493], ["O", 0.4361, 0.6956, 0.8323], ["O", 0.5131, 0.1344, 0.8496], ["O", 0.127, 0.4084, 0.9869], ["Tb", 0.2676, 0.7642, 0.8802], ["Tb", 0.162, 0.1592, 0.227], ["Tb", 0.015, 0.4026, 0.1382], ["O", 0.34, 0.1297, 0.6563], ["O", 0.6385, 0.7158, 0.1012], ["O", 0.5302, 0.3145, 0.3656], ["O", 0.4874, 0.219, 0.1435], ["La", 0.3884, 0.7401, 0.4916], ["Tb", 0.2815, 0.5137, 0.6696], ["Tb", 0.457, 0.9838, 0.7285], ["Tb", 0.5436, 0.4767, 0.487], ["O", 0.8683, 0.9483, 0.7848], ["O", 0.4275, 0.9759, 0.1706], ["O", 0.584, 0.7749, 0.4208], ["O", 0.045, 0.5645, 0.2267], ["O", 0.356, 0.8803, 0.614], ["O", 0.923, 0.9489, 0.1137], ["O", 0.3876, 0.9276, 0.8977], ["O", 0.4352, 0.4449, 0.8274], ["O", 0.0947, 0.0907, 0.8062], ["Tb", 0.266, 0.8771, 0.1412], ["La", 0.1798, 0.9921, 0.6464], ["La", 0.8589, 0.134, 0.1263], ["Tb", 0.663, 0.2165, 0.5748], ["O", 0.2238, 0.3456, 0.78], ["O", 0.9136, 0.6262, 0.7566], ["O", 0.8689, 0.3072, 0.247], ["O", 0.1317, 0.8404, 0.7722], ["O", 0.1397, 0.801, 0.0212], ["O", 0.0075, 0.1029, 0.3101], ["La", 0.6757, 0.9448, 0.4748], ["La", 0.9796, 0.9164, 0.3765], ["O", 0.9639, 0.3285, 0.7619], ["La", 0.8652, 0.4708, 0.6055], ["Tb", 0.5297, 0.7967, 0.9637], ["Tb", 0.7685, 0.6771, 0.4219], ["Tb", 0.7552, 0.8597, 0.1406], ["O", 0.8099, 0.1002, 0.5294], ["O", 0.1786, 0.3492, 0.2511], ["O", 0.8734, 0.7328, 0.0308], ["O", 0.4084, 0.4623, 0.1049]]}, "structure_after_r2scan": {"lattice_angstrom": [[11.686, 0.101, 0.042], [0.101, 11.837, 0.052], [0.042, 0.052, 11.678]], "sites_fractional": [["La", 0.0508, 0.7113, 0.6229], ["La", 0.5067, 0.6111, 0.2005], ["La", 0.0123, 0.9414, 0.9289], ["Tb", 0.5636, 0.57, 0.762], ["Tb", 0.401, 0.2688, 0.7715], ["O", 0.0069, 0.3649, 0.4859], ["O", 0.3307, 0.1687, 0.3288], ["Tb", 0.7565, 0.5906, 0.9961], ["O", 0.0851, 0.8767, 0.5234], ["O", 0.6355, 0.9475, 0.7057], ["O", 0.205, 0.5911, 0.8377], ["O", 0.7049, 0.2176, 0.0086], ["O", 0.4457, 0.5869, 0.6029], ["La", 0.5549, 0.3479, 0.0005], ["O", 0.8215, 0.8185, 0.5378], ["O", 0.2679, 0.3697, 0.5329], ["O", 0.7501, 0.2119, 0.7412], ["O", 0.5079, 0.3239, 0.6134], ["Tb", 0.0121, 0.7331, 0.1546], ["O", 0.684, 0.4506, 0.8689], ["Tb", 0.3893, 0.2214, 0.4975], ["O", 0.6518, 0.4695, 0.1202], ["La", 0.1208, 0.5044, 0.4065], ["O", 0.937, 0.6014, 0.4818], ["Tb", 0.5177, 0.0956, 0.2769], ["O", 0.3813, 0.7388, 0.0793], ["Tb", 0.9174, 0.1179, 0.7117], ["Tb", 0.7014, 0.0653, 0.8721], ["O", 0.8907, 0.1289, 0.9209], ["O", 0.8599, 0.7754, 0.2849], ["O", 0.6883, 0.5724, 0.5963], ["O", 0.0865, 0.4984, 0.6513], ["O", 0.9016, 0.4584, 0.9882], ["Tb", 0.1462, 0.219, 0.9348], ["O", 0.2216, 0.0636, 0.0632], ["Tb", 0.6967, 0.3751, 0.2818], ["Tb", 0.1171, 0.3027, 0.6324], ["Tb", 0.4089, 0.0871, 0.0144], ["O", 0.702, 0.0154, 0.271], ["O", 0.1297, 0.8451, 0.2629], ["Tb", 0.3704, 0.3567, 0.2559], ["O", 0.6501, 0.941, 0.9965], ["O", 0.7538, 0.3389, 0.4758], ["O", 0.0404, 0.2184, 0.0922], ["O", 0.4056, 0.5235, 0.3535], ["Tb", 0.2959, 0.4632, 0.9534], ["Tb", 0.9182, 0.22, 0.4257], ["Tb", 0.8201, 0.3163, 0.8904], ["O", 0.3344, 0.2581, 0.9582], ["O", 0.0449, 0.1427, 0.568], ["Tb", 0.0365, 0.4982, 0.8402], ["O", 0.22, 0.6398, 0.5311], ["O", 0.6639, 0.694, 0.8626], ["La", 0.7789, 0.7889, 0.7348], ["O", 0.5398, 0.0943, 0.4864], ["O", 0.6598, 0.54, 0.3468], ["O", 0.4358, 0.6935, 0.8328], ["O", 0.5143, 0.1336, 0.8472], ["O", 0.1262, 0.4062, 0.9878], ["Tb", 0.2656, 0.7646, 0.8761], ["Tb", 0.1633, 0.1582, 0.2271], ["Tb", 0.0141, 0.4026, 0.1409], ["O", 0.3354, 0.1324, 0.6571], ["O", 0.6387, 0.7154, 0.1018], ["O", 0.5293, 0.3114, 0.3662], ["O", 0.4868, 0.2203, 0.1444], ["La", 0.3902, 0.7391, 0.4923], ["Tb", 0.2814, 0.5127, 0.6673], ["Tb", 0.4568, 0.9859, 0.7269], ["Tb", 0.5452, 0.4744, 0.4874], ["O", 0.8673, 0.9515, 0.7876], ["O", 0.4277, 0.9785, 0.1721], ["O", 0.5848, 0.7762, 0.4221], ["O", 0.048, 0.5648, 0.2254], ["O", 0.3565, 0.8809, 0.6138], ["O", 0.9218, 0.948, 0.1137], ["O", 0.3868, 0.9278, 0.897], ["O", 0.4362, 0.4441, 0.8264], ["O", 0.0964, 0.0931, 0.8029], ["Tb", 0.2667, 0.8792, 0.1396], ["La", 0.1788, 0.9912, 0.643], ["La", 0.8603, 0.133, 0.1306], ["Tb", 0.6635, 0.2148, 0.5769], ["O", 0.2232, 0.3498, 0.7826], ["O", 0.9117, 0.6252, 0.7561], ["O", 0.8685, 0.3065, 0.2479], ["O", 0.1285, 0.8412, 0.7688], ["O", 0.1412, 0.8041, 0.0203], ["O", 0.0065, 0.1018, 0.3078], ["La", 0.6773, 0.945, 0.4759], ["La", 0.9765, 0.9167, 0.3736], ["O", 0.9655, 0.328, 0.7618], ["La", 0.865, 0.4705, 0.6065], ["Tb", 0.528, 0.7963, 0.9635], ["Tb", 0.7654, 0.6764, 0.4226], ["Tb", 0.7534, 0.8591, 0.1405], ["O", 0.8111, 0.0984, 0.5288], ["O", 0.1758, 0.346, 0.2532], ["O", 0.8725, 0.7341, 0.0308], ["O", 0.4068, 0.4624, 0.1051]]}, "run_times": ["r²SCAN and HSE06 on the channel's crystal in our DFT code (4 atoms): 11 s on 16 vCPUs (Intel Xeon).", "melt, quench and vibrations of the glass with PET-MAD, 6 runs (100 atoms): 1,572 to 2,591 s each on 4 vCPUs (AMD EPYC).", "r²SCAN relaxation of the glass in our DFT code, 6 runs (100 atoms): 212 to 774 s each on 16 vCPUs (AMD EPYC, Intel Xeon).", "levels of the glass in our DFT code, once with HSE06 and twice with dielectric-dependent PBE0, 6 runs (100 atoms): 297 to 565 s each on 16 vCPUs (AMD EPYC, Intel Xeon).", "melt and quench of the insulator on the channel with PET-MAD, 10 runs (277 atoms): 703 to 4,373 s each on 16 vCPUs (AMD EPYC, Intel Xeon).", "r²SCAN relaxation of the stack in our DFT code, 10 runs (367 atoms): 585 to 1,460 s each on 16 vCPUs (AMD EPYC, Intel Xeon)."]}